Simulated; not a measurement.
{"formula": "Al2Se3", "space_group": "Cc", "property": "infrared spectrum", "method": {"name": "r²SCAN, from the harmonic vibrations at Γ and the Born charges", "program": "dft", "known_error": "In our tests of r²SCAN on 200 measured infrared and Raman lines of 41 crystals, half of the frequencies were within 1.6% and nine in ten within 7%, soft ones worst, but no intensity was compared with a measurement."}, "notes": ["By symmetry, the optical modes are 13A′ + 14A″, seen in both Raman and infrared spectra.", "Only a few kinds of bond are examined in naming a mode's motion, so it may also stretch others.", "The lines are at their harmonic, transverse frequencies. Stability away from Γ wasn't calculated. Intensities are areas, averaged over directions and for a mole of the formula as it's written. A relative one has the largest as 100. Brackets give the direction of the field that is absorbed. Only the main shares of the kinetic energy are given.", "The remaining notes are on the crystal's structure and ground state.", "The gap in r²SCAN is typically 20 to 30% too narrow, by our tests."], "values": {"infrared_active_lines": 27, "strongest_line_cm-1": 297, "its_intensity_km_per_mol": 475, "total_intensity_km_per_mol": 1792, "highest_polar_longitudinal_frequency_cm-1": 440, "lines": [{"frequency_cm-1": 56, "symmetry": "A′ (⊥ b)", "relative_intensity": 3, "raman_active": true, "kinetic_energy": "Se 92%"}, {"frequency_cm-1": 69, "symmetry": "A″ (∥ b)", "relative_intensity": 0, "raman_active": true, "kinetic_energy": "Se 89%"}, {"frequency_cm-1": 75, "symmetry": "A′ (⊥ b)", "relative_intensity": 1, "raman_active": true, "kinetic_energy": "Se 80%, Al 20%"}, {"frequency_cm-1": 79, "symmetry": "A″ (∥ b)", "relative_intensity": 0, "raman_active": true, "kinetic_energy": "Se 88%"}, {"frequency_cm-1": 96, "symmetry": "A″ (∥ b)", "relative_intensity": 0, "raman_active": true, "kinetic_energy": "Se 86%"}, {"frequency_cm-1": 101, "symmetry": "A′ (⊥ b)", "relative_intensity": 0, "raman_active": true, "kinetic_energy": "Se 88%"}, {"frequency_cm-1": 113, "symmetry": "A″ (∥ b)", "relative_intensity": 0, "raman_active": true, "kinetic_energy": "Se 86%"}, {"frequency_cm-1": 118, "symmetry": "A′ (⊥ b)", "relative_intensity": 0, "raman_active": true, "kinetic_energy": "Se 86%"}, {"frequency_cm-1": 128, "symmetry": "A′ (⊥ b)", "relative_intensity": 0, "raman_active": true, "kinetic_energy": "Se 78%, Al 22%"}, {"frequency_cm-1": 132, "symmetry": "A″ (∥ b)", "relative_intensity": 0, "raman_active": true, "kinetic_energy": "Se 85%, Al 15%"}, {"frequency_cm-1": 145, "symmetry": "A″ (∥ b)", "relative_intensity": 1, "raman_active": true, "kinetic_energy": "Se 83%, Al 17%"}, {"frequency_cm-1": 153, "symmetry": "A′ (⊥ b)", "relative_intensity": 0, "raman_active": true, "kinetic_energy": "Se 92%"}, {"frequency_cm-1": 202, "symmetry": "A″ (∥ b)", "relative_intensity": 0, "raman_active": true, "kinetic_energy": "Se 99%"}, {"frequency_cm-1": 210, "symmetry": "A″ (∥ b)", "relative_intensity": 0, "raman_active": true, "kinetic_energy": "Se 98%"}, {"frequency_cm-1": 213, "symmetry": "A′ (⊥ b)", "relative_intensity": 0, "raman_active": true, "kinetic_energy": "Se 98%"}, {"frequency_cm-1": 290, "symmetry": "A′ (⊥ b)", "relative_intensity": 15, "raman_active": true, "kinetic_energy": "Al 72%, Se 28%", "motion": "stretches Al–Se"}, {"frequency_cm-1": 294, "symmetry": "A″ (∥ b)", "relative_intensity": 44, "raman_active": true, "kinetic_energy": "Al 73%, Se 27%", "motion": "stretches Al–Se"}, {"frequency_cm-1": 297, "symmetry": "A′ (⊥ b)", "relative_intensity": 100, "raman_active": true, "kinetic_energy": "Al 74%, Se 26%", "motion": "stretches Al–Se"}, {"frequency_cm-1": 307, "symmetry": "A″ (∥ b)", "relative_intensity": 8, "raman_active": true, "kinetic_energy": "Al 74%, Se 26%", "motion": "stretches Al–Se"}, {"frequency_cm-1": 321, "symmetry": "A′ (⊥ b)", "relative_intensity": 57, "raman_active": true, "kinetic_energy": "Al 75%, Se 25%", "motion": "stretches Al–Se"}, {"frequency_cm-1": 344, "symmetry": "A′ (⊥ b)", "relative_intensity": 28, "raman_active": true, "kinetic_energy": "Al 87%", "motion": "stretches Al–Se"}, {"frequency_cm-1": 347, "symmetry": "A″ (∥ b)", "relative_intensity": 3, "raman_active": true, "kinetic_energy": "Al 89%", "motion": "stretches Al–Se"}, {"frequency_cm-1": 361, "symmetry": "A″ (∥ b)", "relative_intensity": 1, "raman_active": true, "kinetic_energy": "Al 95%", "motion": "stretches Al–Se"}, {"frequency_cm-1": 389, "symmetry": "A″ (∥ b)", "relative_intensity": 54, "raman_active": true, "kinetic_energy": "Al 79%, Se 21%", "motion": "stretches Al–Se"}, {"frequency_cm-1": 399, "symmetry": "A′ (⊥ b)", "relative_intensity": 23, "raman_active": true, "kinetic_energy": "Al 81%, Se 19%", "motion": "stretches Al–Se"}, {"frequency_cm-1": 411, "symmetry": "A″ (∥ b)", "relative_intensity": 14, "raman_active": true, "kinetic_energy": "Al 86%", "motion": "stretches Al–Se"}, {"frequency_cm-1": 425, "symmetry": "A′ (⊥ b)", "relative_intensity": 22, "raman_active": true, "kinetic_energy": "Al 87%", "motion": "stretches Al–Se"}]}, "structure": {"cell": {"a": 11.824, "b": 6.78, "c": 7.392, "beta": 121.09}, "sites": [["Al", "4a", 0, 0.0657, 0], ["Al", "4a", 0.1589, 0.4035, 0.4879], ["Se", "4a", 0.0292, 0.4139, 0.1035], ["Se", "4a", 0.2021, 0.0889, 0.6288], ["Se", "4a", 0.3628, 0.4112, 0.1152]], "relaxed_in": "r²SCAN", "starting_structure": "a measured one from the Crystallography Open Database"}, "ground_state": {"method": "r²SCAN", "program": "dft", "energy_above_hull_meV_per_atom": 0, "magnetic_order": "none"}, "notes_on_the_results": {"notes": ["The Born charges, as means over directions and each element's atoms, are 2.52 for Al and −1.68 for Se. A line's dipole needn't follow from the mean Born charges, since their principal values run from −2.51 to −0.80 for Se."]}, "run_times": {"this_property": ["r²SCAN DFPT Γ-point phonons, permittivity and Born charges with their ground state (10 atoms, 60 k-points, further k-points of its own for the field's response): 46 s on 16 vCPUs (AMD EPYC)."]}}